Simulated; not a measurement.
{"formula": "Rb2Mg2InCl7", "space_group": "I4/mmm", "property": "orbital make-up of the electronic states", "method": {"name": "r²SCAN+rVV10, with Löwdin's projections of the states", "program": "our DFT code", "known_error": "In our tests on 61 crystals, our DFT code and VASP agreed within 0.05 eV on a centre and 1 point on a share nine times in ten, but another choice of orbitals often changes a share by 10 to 60% of itself, and typically moves a centre by 0.1 eV, or by 0.3 for an early metal's d and 0.7 for a metal's p."}, "notes": ["Our DFT code projects the states on free atoms' orbitals, made orthogonal by Löwdin's method, and our own script averages over energy, so counts and shares are approximate.", "A shell's centre is the mean energy of the middle 80% of its filled states, over all its element's atoms, and its marks are the means around their 10% and 90% points. Its count includes its share of the bonds, so a formally empty shell has one too.", "Energies are from the valence-band top, and states are counted down to −17 eV. A shell may have gaps between its marks, so its centre is a mean and needn't be a level. Weight in a distant band can pull a mark far out, and the centre too.", "The shares of the highest filled and the lowest empty state are means over any states that are degenerate with them. Those within 0.3 eV can differ, since a flatter band nearby can outweigh that state.", "The rest of the states lies in shells that aren't named, such as most elements' outer s, or in no orbital, as between the atoms. Most metals' empty p shells aren't projected on, so their neighbours' counts and shares take in part of that weight.", "These states are calculated without spin–orbit coupling, which would split In 5p and Rb 4p.", "The remaining notes are on the crystal's structure and ground state.", "The gap of a halide in r²SCAN+rVV10 is typically 25 to 35% too narrow, by our tests."], "values": {"filled_shells": {"Rb 4p": {"electrons_per_atom": 6.0, "centre_eV": -9.32, "lower_mark_eV": -9.4, "upper_mark_eV": -9.3}, "In 5s": {"electrons_per_atom": 2.0, "centre_eV": -1.49, "lower_mark_eV": -3.9, "upper_mark_eV": -0.1}, "In 5p": {"electrons_per_atom": 0.7, "centre_eV": null, "lower_mark_eV": null, "upper_mark_eV": -1.6}, "Cl 3p": {"electrons_per_atom": 5.7, "centre_eV": -2.09, "lower_mark_eV": -3.8, "upper_mark_eV": -1.1}}, "shares_within_0.3_eV_of_the_valence_band_top_percent": {"In 5s": 58, "Cl 3p": 41, "the rest": 1}, "shares_within_0.3_eV_of_the_conduction_band_bottom_percent": {"In 5p": 78, "Cl 3p": 6, "the rest": 16}, "shares_of_the_highest_filled_state_percent": {"In 5s": 58, "Cl 3p": 41, "the rest": 1}, "shares_of_the_lowest_empty_state_percent": {"In 5p": 64, "Cl 3p": 2, "the rest": 34}}, "structure": {"cell": {"a": 4.949, "c": 25.885}, "sites": [["Rb", "4e", 0, 0, 0.1822], ["Mg", "4e", 0, 0, 0.4029], ["In", "2a", 0, 0, 0], ["Cl", "2b", 0, 0, 0.5], ["Cl", "4e", 0, 0, 0.3074], ["Cl", "8g", 0, 0.5, 0.0938]], "relaxed_in": "r²SCAN+rVV10", "starting_structure": "a calculated one from the Alexandria database"}, "ground_state": {"method": "r²SCAN+rVV10", "program": "our DFT code", "energy_above_hull_meV_per_atom": 25, "magnetic_order": "none"}, "notes_on_the_results": {"notes": ["Part of In 5p lies far down, among the s bands, which pull its lower mark down to −14.7 eV, and can pull its centre too, which comes out at −5.04 eV, so neither is given as a value.", "The highest energy at which Rb 4p holds most of the states is −9.25 eV, and the next band begins 4.00 eV above that."]}, "run_times": {"this_property": ["Our DFT code, r²SCAN+rVV10 single point with density of states (12 atoms, 5×5×5 k-mesh, 12×12×12 k-mesh for the density of states): 28 s on 16 vCPUs (Intel Xeon)."]}}